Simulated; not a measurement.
{"title": "Selective deposition: H₂ [hydrogen] on what Mo(CO)₆ [hexacarbonylmolybdenum] leaves on β-Si₃N₄(0001) with 6.0 OH and 6.0 NH per nm²", "notation": "A star marks what is bound to the surface. CO is carbonyl. Where an atom is called the face's, it may be the fragment's.", "series": [{"series": "Selective deposition: H₂ [hydrogen] on what Mo(CO)₆ [hexacarbonylmolybdenum] leaves on each surface", "what_changes": "the surface"}, {"series": "Selective deposition: H₂ [hydrogen] on what each precursor leaves on β-Si₃N₄(0001) with 6.0 OH and 6.0 NH per nm²", "what_changes": "the precursor"}, {"series": "Selective deposition: each co-reactant on what Mo(CO)₆ [hexacarbonylmolybdenum] leaves on β-Si₃N₄(0001) with 6.0 OH and 6.0 NH per nm²", "what_changes": "the co-reactant"}], "method": {"slab": "The slab was cut from the bulk crystal, with five atomic planes. Its lowest layers are held at the bulk's places, and their cut bonds are capped with H. Its top was annealed with the learned potential PET-MAD-S 1.6, and r²SCAN+rVV10 then chose among several forms. It carries the product of the fastest first reaction that was found, Mo(CO)₆ → Mo(CO)₅* + CO. For this record DFT relaxed all but the 60 held atoms of the slab's 161 (MoSi₄₅C₅H₃₆N₆₀O₁₄), in a periodic cell of 13.16 by 13.16 Å at 120° (1.50 nm²) that is 30 Å high.", "dft": "Plane-wave PAW DFT, with a cutoff of 540 eV (around which the plane waves fade out), the Γ point alone, Gaussian smearing of 0.01 eV and a dipole correction. Each gas is one molecule in a box, at the same cutoff. Structures were converged on r²SCAN+rVV10's own forces, to 0.03 eV/Å unless a doubt says otherwise, by our optimiser, in which a learned potential only chooses the next point. Each energy is then a single point with a search for lower electronic states, magnetic ones included. The values in HSE06-D3(BJ), optB88-vdW, rev-vdW-DF2 and ωB97M-V are such single points on r²SCAN+rVV10's structures, and not those methods' own minima or saddles.", "search_for_poses": "The bound state is the lowest unreacted one that the searches for reactions met, so only places near the reacting sites were tried.", "search_for_reactions": "The sorts of reaction were chosen by rule, from the molecule's groups and the face's sites. Each was searched with the potential PET-MAD (PET-MAD-S 1.6, learned from r²SCAN without spin), with D3(BJ) added, from many docked starts at a few sites of each kind, by climbing from half-made bonds and by driving them. A second search with a learned potential proposed further paths. DFT followed the likeliest paths of the likeliest sorts, going by their tops and by how firmly their products are held. A product is its own path's, and a lower one may lie at another site. A saddle has a negative curvature in DFT, and was followed down on both sides. No barrier was searched for between the gas, the bound state and a path's own start. A lower path, or another reaction altogether, may exist.", "warnings": "The optimiser's points go through the program's interface for dynamics, which can warn of a trajectory's energy whenever the search jumps to an unrelated structure. A real change of electronic state at a given structure shows against its single point, and is then listed as a doubt.", "states": "All of these are r²SCAN+rVV10's, unless a key names another method. An atom's number is its place in the cell, and a bonded neighbour is any atom within about 1.3 times the sum of the covalent radii, which at a saddle can be a mere contact. Energies count from the surface before the step, with any arriving gas far away. An imaginary wavenumber is from DFT's curvature along a direction that the optimiser's model gave, so its size is a lower limit. A slab's gap and edges are those of the whole thin slab at its k-points, surface states and underside included, so they aren't the material's own. Where a molecule has no bound empty level, its LUMO is a state of its box. The dipole is the whole cell's, and is positive where its positive end is on top. Lists of vibrations hold the other atoms still, and so can give a smaller imaginary one. Positions are those of the molecule and the atoms that hold it, with the vacuum along +z."}, "known_errors": ["This method's transition states missed our check against measurements: r²SCAN+rVV10 put 18 of 19, mostly of small molecules on silicon and metals, lower against the gas than experiments do, and was off by 0.38 eV on average (76% of their mean size, or 3.7 decades in a rate at 250 °C), and rev-vdW-DF2 by 0.30 eV (59%). A second check judged r²SCAN+rVV10's mean errors by pass marks that we fixed beforehand. Its measurements are mostly of small molecules, and its desorptions mostly of weakly bound ones, near 200 K. The 55 free-energy barriers to desorption from metals were 22% off, mostly too high, which passes, but is no better than guessing one value for all (rev-vdW-DF2 was 30% off, mostly too low, and misses). Without Au and Ag r²SCAN+rVV10's error is 32%, which would miss. The 31 on bare oxides and graphite were 18% off, which passes (rev-vdW-DF2 was 29% off, and misses). The 20 prefactors of desorption were 1.5 decades off, mostly too high, which only just passes, but is no better than guessing one value for all. The 16 free-energy barriers to a first reaction on metals were 26% off, mostly too low, which misses (rev-vdW-DF2 was 26% off, mostly too low, and misses). The 14 free-energy barriers to a layer's decomposition on metals were 51% off, mostly too high, which misses, and is no better than guessing one value for all (rev-vdW-DF2 was 50% off, and misses). The worst was four times too high, in a perfect layer that left its fragments no free site, and 3 more layers gave no value. The 10 chances that a precursor reacts at a collision were 4.2 decades off, too high in 8, which misses, and is no better than guessing one value for all (rev-vdW-DF2 was 4.0 decades off, too high in 8, and misses). About half of those references are our estimates from the dose that saturates a face, whereas the calculation is for its best site. The 12 chances that H₂ or CH₄ reacts at a collision with a metal were 1.6 decades off, too high in 12, which passes (rev-vdW-DF2 was 1.0 decades off, too high in 10, and passes). The 43 full layers' densities were 27% off, which misses. On metals the outcome was right for 42 of 43 molecules that react on heating, and 18 of 27 that leave whole, which misses. Another 5 of its slowest cases hadn't ended. No rate was checked for a precursor of Mo, Ru or Hf, on a native oxide, or for any precursor on a layer.", "In r²SCAN+rVV10, 39 bound states moved by 0.02 eV on average (1% of the binding), and by 0.2 eV at most. The tops of 34 fastest reactions moved by 0.11 eV (11% of the barrier): four were lower by 0.1 to 0.5 eV, and three were higher, the worst by 0.8 and 1.2 eV. Once a slower reaction's top fell by 0.5 eV, which made it the fastest. Both searches share their potentials and their rules for sites, so they can miss the same path.", "Outside the rates, energies are electronic ones, extrapolated to no smearing, with no zero-point, thermal or entropy terms and no spin–orbit coupling. They hold for this slab and coverage, and the slab's size wasn't varied for this case.", "The face is one ideal slab, without steps, defects or impurities other than any that its description names, and it carries one such molecule in each cell.", "These are calculated steps on ideal slabs, and no forecast of whether or where a film grows, even where the methods agree. A rule that we built on such steps called 22 of 50 published cases of selective deposition rightly (44%), where always saying “no selectivity” gets 25.", "The hydroxylated Si₃N₄ slab isn't in its lowest form. The values here count from the slab as it was prepared, unless they say otherwise."], "binding": {"value": {"quantity": "adsorption energy, which is negative where it binds. With its sign turned it's the barrier to desorption, if none lies in the way of adsorption", "eV": {"r²SCAN+rVV10": -0.09, "HSE06-D3(BJ)": -0.1, "optB88-vdW": -0.11, "rev-vdW-DF2": -0.08, "ωB97M-V": -0.1}, "agreement": "The slab's 5 methods with dispersion agree on the sign, and span 0.03 eV, about a value near zero."}, "held_by": "no bond or hydrogen bond, going by distances", "shortest_distances_Å": {"its H to the face's H": 2.44}, "states": {"the surface alone": {"bonded_neighbours_Å": {"H138": "O135 0.97", "O140": "H143 0.96, Si89 1.63"}, "bader_charges_e": {"H138": 0.61, "O140": -1.48}, "gap_eV": {"r²SCAN+rVV10": 2.79, "HSE06-D3(BJ)": 3.52}, "band_edges_from_the_vacuum_eV": {"r²SCAN+rVV10": {"highest_filled": -6.28, "lowest_empty": -3.48}, "HSE06-D3(BJ)": {"highest_filled": -6.64, "lowest_empty": -3.12}}, "dipole_e_Å": -1.65}, "the free molecule": {"bonded_neighbours_Å": {"H162": "H163 0.74", "H163": "H162 0.74"}, "bader_charges_e": {"H162": 0.0, "H163": 0.0}, "homo_lumo_gap_eV": {"r²SCAN+rVV10": 10.91, "HSE06-D3(BJ)": 11.49}}, "the bound molecule": {"bonded_neighbours_Å": {"H138": "O135 0.97", "O140": "H143 0.96, Si89 1.63", "H162": "H163 0.74", "H163": "H162 0.74"}, "bader_charges_e": {"H138": 0.61, "O140": -1.48, "H162": 0.0, "H163": 0.01, "sum over the atoms from the gas": 0.01}, "gap_eV": {"r²SCAN+rVV10": 2.79, "HSE06-D3(BJ)": 3.52}, "dipole_e_Å": -1.65}}, "vibrations": {"method": "r²SCAN+rVV10, harmonic, with imaginary wavenumbers written as negative", "moving_atoms": "H2", "zero_point_energy_less_the_reactants_eV": 0.06, "wavenumbers_per_cm": [4383, 350, 235, 175, 163, 110]}, "positions_Å": "Si89 -2.70 0.23 13.02; O135 -4.50 5.20 14.32; H138 -4.71 4.26 14.30; O140 -2.35 1.12 14.33; H143 -1.51 1.08 14.80; H162 -3.83 3.33 16.38; H163 -3.73 2.62 16.18"}, "reactions": [{"sort": "displacement of the whole fragment from the face", "equation": "Mo(CO)₅* + H₂ → Mo(CO)₅(H₂), which leaves the face", "reacting_bonds": {"where_the_path's_search_began": "at the grafted Mo", "bonds_to_form": ["Mo151–H163"], "bonds_to_break": ["Mo151–O145"], "pairs_that_the_search_drew_together": ["Mo151–H162"], "bonds_free_to_break_or_stay": ["H162–H163"]}, "outcome": "One saddle was found on the path.", "doubts": ["Some of these results are doubtful; see the notes after them."], "values": [{"quantity": "barrier, from the bound molecule to the highest saddle", "eV": {"r²SCAN+rVV10": 0.64, "HSE06-D3(BJ)": 0.65, "optB88-vdW": 0.65, "rev-vdW-DF2": 0.63, "ωB97M-V": 0.59}, "agreement": "The slab's 5 methods with dispersion span 0.06 eV, or 9% of r²SCAN+rVV10's value."}, {"quantity": "energy of the highest saddle, from the reactants apart", "eV": {"r²SCAN+rVV10": 0.55, "HSE06-D3(BJ)": 0.55, "optB88-vdW": 0.54, "rev-vdW-DF2": 0.55, "ωB97M-V": 0.49}, "agreement": "The slab's 5 methods with dispersion agree on the sign, and span 0.06 eV, or 11% of r²SCAN+rVV10's value."}, {"quantity": "reaction energy with all the products on the surface, from the reactants apart", "eV": {"r²SCAN+rVV10": -0.06, "HSE06-D3(BJ)": -0.03, "optB88-vdW": 0.01, "rev-vdW-DF2": -0.04, "ωB97M-V": -0.18}, "agreement": "The slab's 5 methods with dispersion lie on both sides of zero, and span 0.19 eV, about a value near zero."}, {"quantity": "reaction energy with the by-product in the gas, from the reactants apart", "eV": {"r²SCAN+rVV10": 0.51, "HSE06-D3(BJ)": 0.57, "optB88-vdW": 0.64, "rev-vdW-DF2": 0.4, "ωB97M-V": 0.43}, "agreement": "The slab's 5 methods with dispersion agree on the sign, and span 0.24 eV, or 47% of r²SCAN+rVV10's value."}, {"quantity": "desorption energy of the by-product, which includes the surface's relaxation afterwards, with no barrier searched for", "eV": {"r²SCAN+rVV10": 0.57, "HSE06-D3(BJ)": 0.6, "optB88-vdW": 0.63, "rev-vdW-DF2": 0.44, "ωB97M-V": 0.61}, "agreement": "The slab's 5 methods with dispersion agree on the sign, and span 0.19 eV, or 33% of r²SCAN+rVV10's value."}], "notes": ["HSE06-D3(BJ)'s values are less sure, since the program warned of the path's end and the leaving gas (dispersion reference change)."], "states": [{"state": "the path's start", "is": "a minimum", "energy_eV": -0.09, "lengths_Å": {"Mo151–H163": 4.65, "Mo151–O145": 2.33, "Mo151–H162": 4.46, "H162–H163": 0.74}, "bonded_neighbours_Å": {"O145": "H148 0.99, Si91 1.65, Mo151 2.33", "Mo151": "C160 1.96, C154 2.01, C152 2.04, C158 2.06, C156 2.06, O145 2.33", "H162": "H163 0.74", "H163": "H162 0.74"}, "bader_charges_e": {"O145": -1.49, "Mo151": 1.45, "H162": 0.0, "H163": 0.01, "sum over the atoms from the gas": 0.01}, "gap_eV": {"r²SCAN+rVV10": 2.79, "HSE06-D3(BJ)": 3.52}, "dipole_e_Å": -1.65}, {"state": "the saddle", "is": "a saddle", "energy_eV": 0.55, "lengths_Å": {"Mo151–H163": 3.15, "Mo151–O145": 3.47, "Mo151–H162": 2.96, "H162–H163": 0.75}, "angles_deg": {"O145–Mo151–H163": 57, "H162–H163–Mo151": 69}, "imaginary_wavenumber_per_cm": 124, "bonded_neighbours_Å": {"O145": "H148 0.97, Si91 1.64", "Mo151": "C160 1.93, C156 2.03, C152 2.04, C158 2.05, C154 2.06", "H162": "H163 0.75", "H163": "H162 0.75"}, "bader_charges_e": {"O145": -1.47, "Mo151": 1.39, "H162": -0.01, "H163": 0.01}, "gap_eV": {"r²SCAN+rVV10": 2.52, "HSE06-D3(BJ)": 3.26}, "dipole_e_Å": -1.54}, {"state": "the path's end", "is": "a minimum", "energy_eV": -0.06, "lengths_Å": {"Mo151–H163": 1.95, "Mo151–O145": 4.1, "Mo151–H162": 1.96, "H162–H163": 0.8}, "bonded_neighbours_Å": {"O145": "H148 0.97, Si91 1.64", "Mo151": "H163 1.95, H162 1.96, C160 1.99, C152 2.04, C156 2.04, C158 2.05, C154 2.06", "H162": "H163 0.80, Mo151 1.96", "H163": "H162 0.80, Mo151 1.95"}, "bader_charges_e": {"O145": -1.47, "Mo151": 1.38, "H162": 0.0, "H163": -0.03}, "gap_eV": {"r²SCAN+rVV10": 3.37, "HSE06-D3(BJ)": 4.12}, "dipole_e_Å": -1.38}, {"state": "the surface after the step", "is": "a minimum", "bonded_neighbours_Å": {"O145": "H148 0.97, Si91 1.63"}, "bader_charges_e": {"O145": -1.46}, "gap_eV": {"r²SCAN+rVV10": 4.69, "HSE06-D3(BJ)": 5.07}, "band_edges_from_the_vacuum_eV": {"r²SCAN+rVV10": {"highest_filled": -6.6, "lowest_empty": -1.92}, "HSE06-D3(BJ)": {"highest_filled": -7.24, "lowest_empty": -2.17}}, "dipole_e_Å": -1.2}, {"state": "the leaving gas", "is": "a molecule of MoC₅H₂O₅", "lengths_Å": {"Mo151–H163": 1.95, "Mo151–H162": 1.95, "H162–H163": 0.8}, "bonded_neighbours_Å": {"Mo151": "H162 1.95, H163 1.95, C160 1.99, C154 2.05, C156 2.05, C158 2.05, C152 2.05", "H162": "H163 0.80, Mo151 1.95", "H163": "H162 0.80, Mo151 1.95"}, "bader_charges_e": {"Mo151": 1.36, "H162": -0.02, "H163": -0.02}, "homo_lumo_gap_eV": {"r²SCAN+rVV10": 3.44, "HSE06-D3(BJ)": 4.19}}], "vibrations_at_its_top": {"method": "r²SCAN+rVV10, harmonic, with imaginary wavenumbers written as negative", "moving_atoms": "C5H3MoO6", "zero_point_energy_less_the_reactants_eV": 0.05, "wavenumbers_per_cm": [4339, 3575, 2132, 2048, 2007, 1998, 1988, 997, 706, 641, 622, 606, 605, 560, 556, 539, 500, 487, 426, 415, 390, 386, 375, 366, 347, 342, 329, 278, 256, 242, 200, 111, 104, 104, 85, 81, 70, 68, 51, 44, 40, 30, 19, 12, -138]}, "positions_Å": {"the saddle": "Si91 1.16 5.16 13.01; O145 0.19 5.12 14.34; H148 -0.55 5.76 14.26; Mo151 1.66 4.00 17.26; C152 3.28 3.02 16.51; O153 4.24 2.48 16.18; C154 1.00 2.22 18.05; O155 0.67 1.23 18.52; C156 2.35 5.76 16.53; O157 2.74 6.77 16.14; C158 0.11 5.01 18.16; O159 -0.70 5.59 18.72; C160 2.70 4.30 18.86; O161 3.32 4.47 19.82; H162 -0.88 3.51 15.82; H163 -1.05 2.85 16.13", "the surface after the step": "Si91 1.15 5.16 13.02; O145 0.17 5.11 14.32; H148 -0.55 5.76 14.26"}, "notes_on_the_results": {"doubts": ["At the saddle none of the step's own bonds is clearly forming or breaking: each is either well beyond a bond's length or little changed by the unstable mode, in which H163 moves most. So it's either a very loose saddle or that of another motion on the way, such as a group's turning. Values that rest on it are this path's, and a better path may lie lower."]}}, {"sort": "displacement of the fragment's CO", "equation": "Mo(CO)₅* + H₂ → Mo(CO)₄(H₂)* + CO", "reacting_bonds": {"where_the_path's_search_began": "at the grafted Mo", "bonds_to_form": ["Mo151–H163"], "bonds_to_break": ["Mo151–C156"], "pairs_that_the_search_drew_together": ["Mo151–H162"], "bonds_free_to_break_or_stay": ["H162–H163"]}, "outcome": "One saddle was found on the path.", "values": [{"quantity": "barrier, from the bound molecule to the highest saddle", "eV": {"r²SCAN+rVV10": 1.25, "HSE06-D3(BJ)": 1.19, "optB88-vdW": 1.24, "rev-vdW-DF2": 1.27, "ωB97M-V": 1.04}, "agreement": "The slab's 5 methods with dispersion span 0.23 eV, or 18% of r²SCAN+rVV10's value."}, {"quantity": "energy of the highest saddle, from the reactants apart", "eV": {"r²SCAN+rVV10": 1.17, "HSE06-D3(BJ)": 1.09, "optB88-vdW": 1.12, "rev-vdW-DF2": 1.19, "ωB97M-V": 0.94}, "agreement": "The slab's 5 methods with dispersion agree on the sign, and span 0.25 eV, or 21% of r²SCAN+rVV10's value."}, {"quantity": "reaction energy with all the products on the surface, from the reactants apart", "eV": {"r²SCAN+rVV10": 0.77, "HSE06-D3(BJ)": 0.68, "optB88-vdW": 0.79, "rev-vdW-DF2": 0.84, "ωB97M-V": 0.49}, "agreement": "The slab's 5 methods with dispersion agree on the sign, and span 0.35 eV, or 45% of r²SCAN+rVV10's value."}, {"quantity": "reaction energy with the by-product in the gas, from the reactants apart", "eV": {"r²SCAN+rVV10": 0.99, "HSE06-D3(BJ)": 0.91, "optB88-vdW": 1.04, "rev-vdW-DF2": 1.02, "ωB97M-V": 0.71}, "agreement": "The slab's 5 methods with dispersion agree on the sign, and span 0.33 eV, or 33% of r²SCAN+rVV10's value."}, {"quantity": "desorption energy of the by-product, which includes the surface's relaxation afterwards, with no barrier searched for", "eV": {"r²SCAN+rVV10": 0.22, "HSE06-D3(BJ)": 0.24, "optB88-vdW": 0.26, "rev-vdW-DF2": 0.19, "ωB97M-V": 0.22}, "agreement": "The slab's 5 methods with dispersion agree on the sign, and span 0.07 eV, or 32% of r²SCAN+rVV10's value."}], "notes": ["Where two minima follow each other on the path, the saddle between them wasn't located. They can differ in conformation or in bonding.", "HSE06-D3(BJ)'s values are less sure, since the program warned of the path's end and the surface after the step (dispersion reference change)."], "states": [{"state": "the saddle", "is": "a saddle", "energy_eV": 1.17, "lengths_Å": {"Mo151–H163": 3.11, "Mo151–C156": 3.37, "Mo151–H162": 3.15, "H162–H163": 0.75}, "angles_deg": {"C156–Mo151–H163": 51, "H162–H163–Mo151": 86}, "imaginary_wavenumber_per_cm": 83, "bonded_neighbours_Å": {"Mo151": "C154 1.88, C160 1.95, C158 2.04, C152 2.04, O145 2.26", "C156": "O157 1.13", "H162": "H163 0.75", "H163": "H162 0.75"}, "bader_charges_e": {"Mo151": 1.4, "C156": 1.17, "H162": 0.01, "H163": -0.01}, "gap_eV": {"r²SCAN+rVV10": 2.57, "HSE06-D3(BJ)": 3.35}, "dipole_e_Å": -1.55}, {"state": "the path's end", "is": "a minimum", "energy_eV": 0.77, "lengths_Å": {"Mo151–H163": 2.03, "Mo151–C156": 5.27, "Mo151–H162": 2.03, "H162–H163": 0.79}, "bonded_neighbours_Å": {"Mo151": "C154 1.93, C160 1.95, C158 2.03, C152 2.05, H162 2.03, H163 2.03, O145 2.32", "C156": "O157 1.13", "H162": "H163 0.79, Mo151 2.03", "H163": "H162 0.79, Mo151 2.03"}, "bader_charges_e": {"Mo151": 1.38, "C156": 1.2, "H162": -0.01, "H163": -0.01}, "gap_eV": {"r²SCAN+rVV10": 3.15, "HSE06-D3(BJ)": 3.93}, "dipole_e_Å": -1.47}, {"state": "the surface after the step", "is": "a minimum", "lengths_Å": {"Mo151–H163": 2.03, "Mo151–H162": 2.03, "H162–H163": 0.79}, "bonded_neighbours_Å": {"Mo151": "C154 1.93, C160 1.95, C158 2.03, C152 2.05, H162 2.03, H163 2.03, O145 2.32", "H162": "H163 0.79, Mo151 2.03", "H163": "H162 0.79, Mo151 2.03"}, "bader_charges_e": {"Mo151": 1.38, "H162": -0.01, "H163": -0.02}, "gap_eV": {"r²SCAN+rVV10": 3.16, "HSE06-D3(BJ)": 3.94}, "band_edges_from_the_vacuum_eV": {"r²SCAN+rVV10": {"highest_filled": -6.17, "lowest_empty": -3.01}, "HSE06-D3(BJ)": {"highest_filled": -6.58, "lowest_empty": -2.64}}, "dipole_e_Å": -1.48}]}], "rates": {"about": "Rates are by transition-state theory, from each named method's energies on r²SCAN+rVV10's structures, with a value for each temperature. The spread is the range of the methods' logarithms. rev-vdW-DF2 and optB88-vdW are close kin, so their agreement shows little. Gases are ideal, with their translation, rigid rotation, symmetry number and spin. Calculated vibrations are r²SCAN+rVV10's harmonic ones, of the whole molecule and of the surface's light atoms that it engages. A small imaginary one counts as real, and any under 50 cm⁻¹ is raised to that. Every site is taken to cover 0.2 nm², to match the calculated one, to ignore its neighbours and to trap each molecule that strikes it while it's empty. Desorption follows from that by detailed balance. “At once” marks a constant over kT/h, about 10¹³ s⁻¹, where this theory fails and no spread is given. A reaction's rate is how fast an unreacted site is converted for good, if that were its only reaction. A product can fall back until its by-product leaves, or until a further step uses it up, which is assumed to take a second. Only the time that a site spends unreacted is counted, so a rate can exceed that step's. The rate includes the wait for a molecule, so it can't exceed the collisions, and methods that all reach that limit may still differ on the barrier. Tunnelling, other conformers and a weakly bound molecule's free gliding are left out, so the spread isn't the whole error. These are single steps on an ideal face, and not rates of growth.", "celsius": [150, 250, 350, 450], "gas_pressure_Pa": 10, "log10_collisions_with_a_site_per_second": [5.3, 5.2, 5.2, 5.1], "the_whole_molecule": {"vibrations": "calculated", "entropy_of_adsorption_J_per_mol_K_at_250_C_and_1_bar": -78, "desorption": {"log10_rate_constant_per_second": {"r²SCAN+rVV10": ["at once", "at once", 13.1, 13.1], "rev-vdW-DF2": ["at once", "at once", "at once", 13.1], "optB88-vdW": [12.8, 12.9, 12.9, 12.9], "HSE06-D3(BJ)": ["at once", "at once", 13.0, 13.0], "ωB97M-V": ["at once", 13.0, 13.0, 13.0], "spread": [null, null, null, 0.2]}}, "log10_share_of_sites_taken_if_it_did_not_react": {"r²SCAN+rVV10": [-7.9, -7.9, -7.9, -7.9], "rev-vdW-DF2": [-7.9, -8.0, -8.0, -8.0], "optB88-vdW": [-7.6, -7.7, -7.7, -7.8], "HSE06-D3(BJ)": [-7.8, -7.8, -7.9, -7.9], "ωB97M-V": [-7.7, -7.8, -7.8, -7.8], "spread": [0.3, 0.3, 0.3, 0.2]}}, "reactions": [{"equation": "Mo(CO)₅* + H₂ → Mo(CO)₅(H₂), which leaves the face", "vibrations": "calculated", "over_its_transition_state_from_the_bound_molecule": {"log10_prefactor_per_second_at_250_C": 12.7, "arrhenius_activation_energy_eV_at_250_C": {"r²SCAN+rVV10": 0.64, "rev-vdW-DF2": 0.63, "optB88-vdW": 0.66, "HSE06-D3(BJ)": 0.65, "ωB97M-V": 0.6}, "log10_rate_constant_per_second": {"r²SCAN+rVV10": [5.1, 6.5, 7.5, 8.3], "rev-vdW-DF2": [5.2, 6.6, 7.6, 8.3], "optB88-vdW": [4.9, 6.4, 7.4, 8.2], "HSE06-D3(BJ)": [5.0, 6.4, 7.5, 8.2], "ωB97M-V": [5.7, 7.0, 7.9, 8.6], "spread": [0.8, 0.6, 0.5, 0.4]}}, "log10_reverse_rate_constant_per_second": {"r²SCAN+rVV10": [6.8, 8.1, 9.0, 9.7], "rev-vdW-DF2": [7.0, 8.3, 9.2, 9.9], "optB88-vdW": [7.7, 8.9, 9.7, 10.3], "HSE06-D3(BJ)": [7.2, 8.5, 9.3, 10.0], "ωB97M-V": [6.1, 7.6, 8.6, 9.3], "spread": [1.6, 1.3, 1.1, 1.0]}, "desorption_of_its_by_product": {"log10_rate_constant_per_second": {"r²SCAN+rVV10": [12.2, "at once", "at once", "at once"], "rev-vdW-DF2": ["at once", "at once", "at once", "at once"], "optB88-vdW": [11.5, 12.7, "at once", "at once"], "HSE06-D3(BJ)": [11.9, 13.0, "at once", "at once"], "ωB97M-V": [11.7, 12.9, "at once", "at once"]}}, "log10_chance_that_a_colliding_molecule_reacts_before_it_leaves": {"r²SCAN+rVV10": [-8.1, -6.6, -5.6, -4.8], "rev-vdW-DF2": [-8.0, -6.6, -5.5, -4.8], "optB88-vdW": [-7.9, -6.5, -5.5, -4.7], "HSE06-D3(BJ)": [-8.1, -6.6, -5.6, -4.8], "ωB97M-V": [-7.3, -6.0, -5.1, -4.4], "spread": [0.8, 0.6, 0.5, 0.4]}, "log10_rate_per_site_per_second_if_it_were_the_only_reaction": {"r²SCAN+rVV10": [-2.8, -1.4, -0.4, 0.3], "rev-vdW-DF2": [-2.7, -1.3, -0.4, 0.4], "optB88-vdW": [-2.7, -1.3, -0.3, 0.4], "HSE06-D3(BJ)": [-2.8, -1.4, -0.4, 0.3], "ωB97M-V": [-2.1, -0.8, 0.1, 0.7], "spread": [0.7, 0.6, 0.5, 0.4]}}, {"equation": "Mo(CO)₅* + H₂ → Mo(CO)₄(H₂)* + CO", "vibrations": "calculated", "over_its_transition_state_from_the_bound_molecule": {"log10_prefactor_per_second_at_250_C": 14.7, "log10_rate_constant_per_second": {"r²SCAN+rVV10": [-0.1, 2.7, 4.6, 6.0], "rev-vdW-DF2": [-0.4, 2.5, 4.5, 5.9], "optB88-vdW": [0.1, 2.9, 4.8, 6.1], "HSE06-D3(BJ)": [0.6, 3.3, 5.1, 6.5], "ωB97M-V": [2.4, 4.8, 6.4, 7.5], "spread": [2.8, 2.3, 1.9, 1.6]}}, "log10_rate_per_site_per_second_if_it_were_the_only_reaction": {"r²SCAN+rVV10": [-8.0, -5.2, -3.3, -2.0], "rev-vdW-DF2": [-8.3, -5.5, -3.5, -2.1], "optB88-vdW": [-7.5, -4.9, -3.1, -1.8], "HSE06-D3(BJ)": [-7.1, -4.5, -2.7, -1.4], "ωB97M-V": [-5.3, -3.0, -1.5, -0.4], "spread": [3.0, 2.5, 2.0, 1.7]}}]}, "notes_on_the_results": {"doubts": ["The crystal's own narrow channels run straight through the slab, to its held back. Its lowest empty level lies at its back.", "The fragment is taken as given. By r²SCAN+rVV10 at 250 °C and 10 Pa it forms at 10^-8.9 s⁻¹ for each site."]}, "run_times": ["r²SCAN+rVV10 relaxation, with the learned potential PET-MAD choosing the steps, 11 runs (150 to 163 atoms): 93 to 336 s each on 16 vCPUs (AMD EPYC, Intel Xeon).", "r²SCAN+rVV10 single point, with a search for lower electronic states, 19 runs (150 to 163 atoms): 92 to 584 s each on 16 vCPUs (AMD EPYC, Intel Xeon).", "r²SCAN+rVV10 relaxation of a molecule in the DFT code, with the learned potential PET-MAD choosing the steps, 3 runs (2 to 13 atoms): 13 to 131 s each on 8 vCPUs (AMD EPYC, Intel Xeon).", "r²SCAN+rVV10 single point of a molecule in the DFT code, with a search for lower electronic states, 3 runs (2 to 13 atoms): 18 to 79 s each on 8 vCPUs (AMD EPYC, Intel Xeon).", "search for the step's paths with the learned potential PET-MAD and D3(BJ) (163 atoms): 2,804 s on 16 vCPUs (AMD EPYC).", "first guesses at the step's saddles with the learned potential PET-MAD and D3(BJ), 2 runs (163 atoms): 553 to 667 s each on 16 vCPUs (AMD EPYC).", "searches for saddles and their ends with a learned potential, and not DFT, 6 runs (163 atoms): 34 to 265 s each on one shared H100.", "turning groups about their bonds, with no energies, 2 runs: 3 to 6 s each on 4 vCPUs (AMD EPYC, Intel Xeon).", "checks of the proposed structures with the learned potential PET-MAD and D3(BJ), 2 runs (163 atoms): 382 to 534 s each on 8 vCPUs (AMD EPYC).", "search for the step's paths with the learned potential PET-MAD and D3(BJ) (163 atoms): 5,763 s on 32 vCPUs (AMD EPYC).", "r²SCAN+rVV10 search for saddles and their ends in the DFT code, with the learned potential PET-MAD choosing the steps, 2 runs (163 atoms): 992 to 6,117 s each on 32 vCPUs (AMD EPYC, Intel Xeon).", "anneals by molecular dynamics, and relaxations with a learned potential, and not DFT, 2 runs (150 to 161 atoms): 30 to 31 s each on one shared H100.", "rev-vdW-DF2 single point of a molecule in the DFT code, with a search for lower electronic states, 3 runs (2 to 13 atoms): 10 to 30 s each on 8 vCPUs (AMD EPYC, Intel Xeon).", "optB88-vdW single point of a molecule in the DFT code, with a search for lower electronic states, 3 runs (2 to 13 atoms): 10 to 30 s each on 8 vCPUs (AMD EPYC, Intel Xeon).", "HSE06-D3(BJ) single point of a molecule in the DFT code, with a search for lower electronic states, 2 runs (2 atoms): 9 to 18 s each on 8 vCPUs (AMD EPYC, Intel Xeon).", "ωB97M-V single point of a molecule in the DFT code, with a search for lower electronic states, 2 runs (2 atoms): 25 to 50 s each on 8 vCPUs (AMD EPYC, Intel Xeon).", "rev-vdW-DF2 single point, with a search for lower electronic states (161 atoms): 49 s on 16 vCPUs (AMD EPYC).", "optB88-vdW single point, with a search for lower electronic states (161 atoms): 57 s on 16 vCPUs (AMD EPYC).", "HSE06-D3(BJ) single point, with a search for lower electronic states (161 atoms): 737 s on 16 vCPUs (Intel Xeon).", "ωB97M-V single point, with a search for lower electronic states (161 atoms): 696 s on 16 vCPUs (AMD EPYC).", "rev-vdW-DF2 single points on 4 structures in the DFT code, with a search for lower electronic states, 2 runs (163 atoms): 316 to 318 s each on 16 vCPUs (Intel Xeon).", "optB88-vdW single points on 4 structures in the DFT code, with a search for lower electronic states, 2 runs (163 atoms): 186 to 291 s each on 16 vCPUs (AMD EPYC, Intel Xeon).", "HSE06-D3(BJ) single points on 4 structures in the DFT code, with a search for lower electronic states, 2 runs (163 atoms): 841 to 947 s each on 16 vCPUs (AMD EPYC).", "a run of the DFT code that needed more memory, 2 runs (163 atoms): 2,307 to 2,789 s each on 16 vCPUs (AMD EPYC, Intel Xeon).", "ωB97M-V single points on 4 structures in the DFT code, with a search for lower electronic states, 2 runs (163 atoms): 2,147 to 5,710 s each on 32 vCPUs (AMD EPYC, Intel Xeon).", "HSE06-D3(BJ) single point of a molecule in the DFT code, with a search for lower electronic states (13 atoms): 85 s on 16 vCPUs (Intel Xeon).", "ωB97M-V single point of a molecule in the DFT code, with a search for lower electronic states (13 atoms): 77 s on 16 vCPUs (AMD EPYC).", "r²SCAN+rVV10 force constants by finite differences in the DFT code, 13 runs (150 to 163 atoms): 142 to 1,540 s each on 16 vCPUs (AMD EPYC, Intel Xeon).", "r²SCAN+rVV10 force constants by finite differences in the DFT code, 3 runs (2 to 13 atoms): 25 to 845 s each on 8 vCPUs (AMD EPYC, Intel Xeon)."]}